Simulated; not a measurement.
{"formula": "FeSe", "space_group": "P4/nmm", "property": "sound speeds, the Debye temperature, and rough estimates of the thermal conductivity", "method": {"name": "Christoffel's equation for sound, starting from the crystal as relaxed in PBE", "program": "dft", "run_in": "PBE", "by_quantity": ["Debye temperature, longitudinal speed of sound, transverse speed of sound: PBE, from the elastic constants"], "in_general": "The elastic constants, from strained cells in the ground state's own method, give the speeds and the Debye temperature. Cahill's model gives the conductivity of a glass, and Slack's formula a rough one for the crystal, with no scattering calculated and the anharmonicity guessed from Poisson's ratio. In our test on 51 measured crystals, with r²SCAN's elastic constants, Slack's was typically off by a factor of 2.6, either way. The ground state's own program gives the stresses. Our own scripts fit the elastic constants to them, and apply the published formulas.", "caveats": ["PBE has no long-range dispersion forces, so any speed that rests on contacts between neutral layers, chains or molecules is unsure.", "The ground state's runs didn't search the filling of the open d or f shell, so a state of lower energy, perhaps with a gap, may have been missed."]}, "notes": ["PBE has no long-range dispersion forces, so any speed that rests on contacts between neutral layers, chains or molecules is unsure."], "caution": "Some of these results are doubtful; see the notes after them.", "values": {"longitudinal_sound_speed_of_a_polycrystal_in_km/s": 2.3, "shear_sound_speed_of_a_polycrystal_in_km/s": 1.44, "Debye_mean_of_the_sound_speeds_in_km/s": 0.74, "highest_sound_speed_in_any_direction_in_km/s": 4.33, "lowest_sound_speed_in_any_direction_in_km/s": 0.4, "acoustic_impedance_of_a_polycrystal_in_MRayl": 11.7, "Debye_temperature_from_the_elastic_constants_in_K": 78, "least_lattice_thermal_conductivity_at_300_K_by_Cahill's_model_in_W/(m_K)": 0.36, "lattice_thermal_conductivity_at_300_K_by_Slack's_formula_in_W/(m_K)": 0.3}, "structure": {"origin_choice": 2, "cell": {"a": 3.717, "c": 6.351}, "sites": [["Fe", "2a", 0.75, 0.25, 0], ["Se", "2c", 0.25, 0.25, 0.2309]], "relaxed_in": "PBE", "starting_structure": "a measured one from the Crystallography Open Database"}, "notes_on_the_results": {"notes": ["Sound, from the elastic constants by the DFT code's PBE: in a polycrystal 2.30 km/s lengthwise and 1.44 in shear, from a bulk modulus of 13.0 GPa, a shear modulus of 10.5 GPa and a density of 5.10 g/cm³. Its acoustic impedance is 11.7 MRayl.", "The three waves' speeds in km/s are 3.92, 3.06 and 0.40 along a; 0.89, 0.40 and 0.40 along c. Over all directions they range from 0.40 to 4.33.", "Debye temperature: 78 K, from a mean speed of 0.74 km/s, which is over the single crystal's directions and weights the slowest waves most.", "Cahill's model gives 0.36 W/(m K) at 300 K for the conductivity that its lattice would have as a glass, which is roughly the least that it could have.", "Slack's formula gives 0.27 W/(m K) at 300 K, for 4 atoms in the primitive cell and a Grüneisen parameter of 1.21, which is only guessed from Poisson's ratio, 0.18. No scattering of phonons was calculated. That is under the value for a glass, so one of the two estimates has failed here."]}, "run_times": {"this_calculation": ["PBE relaxation in a fixed cell for the elastic constants, 7 runs (16 atoms, 594 k-points, spin-polarised): from 53 s (1 step) to 9.3 min (5 steps) on 16 vCPUs, summing to 31 min."]}}